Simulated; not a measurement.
{"formula": "Sr4Fe3O10", "space_group": "I4/mmm", "property": "electric field gradients and quadrupole couplings", "method": {"name": "r²SCAN+U (U = 2.5 eV on Fe)", "program": "dft", "known_error": "In our tests on 74 crystals, none a known magnet or with a U, 83 quadrupole couplings lay typically 10% from the measured ones, but small ones can be far off, and in four salts with nearly degenerate d orbitals Fe's Mössbauer splittings were mostly 1.6 to 3 times too large."}, "notes": ["The gradients are for atoms at rest. Vzz is the tensor's principal value of largest size. A coupling is the size of eQVzz/h, for the isotope's tabulated quadrupole moment Q (Stone, IAEA, INDC(NDS)-0833, 2021). A site's number counts its element's sites in the structure's order.", "The gradients are those of the magnetic state, whose order, uneven filling of the orbitals or slight distortion can give a site a gradient or an asymmetry that the structure's symmetry forbids. Where it makes a site's atoms differ, the largest is given. An NQR line leaves out the hyperfine field of that order, which would split it.", "The remaining notes are on the crystal's structure and ground state.", "r²SCAN+U can choose the wrong magnetic order, or give one to a crystal that really has none."], "caution": "The crystal's structure or ground state is in some doubt; see the notes after the results.", "values": {"sites": {"Sr1": {"Vzz_1e21_V_per_m2": -2.69, "asymmetry": 0.0, "isotope": "87Sr", "quadrupole_coupling_size_MHz": 19.8, "highest_NQR_line_MHz": 3.3}, "Sr2": {"Vzz_1e21_V_per_m2": 0.58, "asymmetry": 0.0, "isotope": "87Sr", "quadrupole_coupling_size_MHz": 4.25, "highest_NQR_line_MHz": 0.708}, "Fe1": {"Vzz_1e21_V_per_m2": 0.84, "asymmetry": 0.0}, "Fe2": {"Vzz_1e21_V_per_m2": -1.59, "asymmetry": 0.0}, "O1": {"Vzz_1e21_V_per_m2": 11.9, "asymmetry": 0.05, "Vzz_axis": "at right angles to c (towards a neighbouring Fe)", "isotope": "17O", "quadrupole_coupling_size_MHz": 7.37, "highest_NQR_line_MHz": 2.21}, "O2": {"Vzz_1e21_V_per_m2": 13.1, "asymmetry": 0.0, "Vzz_axis": "along c (towards a neighbouring Fe)", "isotope": "17O", "quadrupole_coupling_size_MHz": 8.08, "highest_NQR_line_MHz": 2.43}, "O3": {"Vzz_1e21_V_per_m2": 7.21, "asymmetry": 0.0, "Vzz_axis": "along c (towards a neighbouring Fe)", "isotope": "17O", "quadrupole_coupling_size_MHz": 4.46, "highest_NQR_line_MHz": 1.34}, "O4": {"Vzz_1e21_V_per_m2": 12.6, "asymmetry": 0.09, "Vzz_axis": "at right angles to c (towards a neighbouring Fe)", "isotope": "17O", "quadrupole_coupling_size_MHz": 7.81, "highest_NQR_line_MHz": 2.34}}}, "structure": {"cell": {"a": 3.854, "c": 27.803}, "sites": [["Sr", "4e", 0, 0, 0.2985], ["Sr", "4e", 0, 0, 0.4315], ["Fe", "2a", 0, 0, 0], ["Fe", "4e", 0, 0, 0.1395], ["O", "4c", 0, 0.5, 0], ["O", "4e", 0, 0, 0.0704], ["O", "4e", 0, 0, 0.2086], ["O", "8g", 0, 0.5, 0.1386]], "relaxed_in": "r²SCAN+U (U = 2.5 eV on Fe)", "starting_structure": "a calculated one from the Alexandria database"}, "ground_state": {"method": "r²SCAN+U", "program": "dft", "energy_above_hull_meV_per_atom": 0, "magnetic_order": "ferromagnetic", "kind_of_order_is_decided_in_this_method": false}, "notes_on_the_results": {"notes": ["By Löwdin's projections, O1's p orbital along the axis of Vzz holds 1.50 electrons, and the two across it 1.75 each on average; O2's p orbital along the axis of Vzz holds 1.48 electrons, and the two across it 1.76 each on average; O4's p orbital along the axis of Vzz holds 1.48 electrons, and the two across it 1.76 each on average. These counts move charge from anions to cations, so they compare only between sites with like neighbours, and to about 0.03 electron. In our tests such counts followed large changes of a gradient, but not always those of about 10%.", "At Sr1, Sr2, Fe1 and Fe2, a coarser mesh of k-points may change the gradient by up to a quarter, or by 0.04 × 10²¹ V/m² where it is small.", "The remaining notes are on the crystal's structure and ground state.", "The magnetic order is undecided, since the lowest states are too close to rank with confidence.", "The Fe ions lie on a symmetry axis and, by a rough count from the net moment, may have their d level partly filled, and no run started from a Jahn–Teller distortion that alternates from ion to ion. So r²SCAN+U could have missed a gap that needs such a distortion, or an order of the orbitals or charges.", "The electrons with a U may settle in several states, and this is the lowest that a search found in this cell.", "The crystal comes out as a metal with its U, which suits insulators: a U favours moments, and an order of charges or orbitals that would open a gap can be missed."]}, "run_times": {"this_property": ["r²SCAN+U single point with electric field gradients, 2 runs (17 atoms, spin-polarised): 32 s (484 k-points) and 51 s (1,152 k-points) on 16 vCPUs (AMD EPYC).", "r²SCAN+U single point (17 atoms, 484 k-points, spin-polarised): 36 s on 16 vCPUs (AMD EPYC).", "Together these used 32 vCPU-minutes."]}}